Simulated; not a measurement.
{"title": "Selective deposition: binding and first reactions of SnCl₄ [tin tetrachloride] on amorphous Al₂O₃ with 7.2 OH per nm²", "notation": "A star marks what is bound to the surface.", "series": [{"series": "Selective deposition: SnCl₄ [tin tetrachloride] on each surface", "what_changes": "the surface"}, {"series": "Selective deposition: each precursor on amorphous Al₂O₃ with 7.2 OH per nm²", "what_changes": "the precursor"}], "method": {"slab": "The slab was cut from a glass that the learned potential PET-MAD-S 1.6 quenched from the melt, and that r²SCAN+rVV10 relaxed to zero stress. Its lower part is held, and carries three split water molecules. That potential placed the water, and annealed the slab, and r²SCAN+rVV10 then chose among several forms. For this record DFT relaxed all but the 52 held atoms of the slab's 111 (Al₃₆H₁₄O₆₁), in a periodic cell of 10.36 by 10.70 Å at 90° (1.11 nm²) that is 30 Å high.", "dft": "Plane-wave PAW DFT, with a cutoff of 540 eV (around which the plane waves fade out), the Γ point alone, Gaussian smearing of 0.01 eV and a dipole correction. Each gas is one molecule in a box, at the same cutoff. Structures were converged on r²SCAN+rVV10's own forces, to 0.03 eV/Å unless a doubt says otherwise, by our optimiser, in which a learned potential only chooses the next point. Each energy is then a single point with a search for lower electronic states, magnetic ones included. The values in HSE06-D3(BJ), optB88-vdW, rev-vdW-DF2 and ωB97M-V are such single points on r²SCAN+rVV10's structures, and not those methods' own minima or saddles.", "search_for_poses": "Poses of the whole molecule were proposed by the learned potential PET-MAD-S 1.6.0 and another learned potential, from 208 starts and by brief heating. DFT relaxed 6 of the lowest. The bound state is the lowest that stayed whole, of those and of the reactions' own starts, and a lower one may exist.", "search_for_reactions": "The sorts of reaction were chosen by rule, from the molecule's groups and the face's sites. Each was searched with the potential PET-MAD (PET-MAD-S 1.6, learned from r²SCAN without spin), with D3(BJ) added, from many docked starts at a few sites of each kind and from the lowest poses, by climbing from half-made bonds and by driving them. A second search with a learned potential proposed further paths. DFT followed the likeliest paths of the likeliest sorts, going by their tops and by how firmly their products are held. A product is its own path's, and a lower one may lie at another site. A saddle has a negative curvature in DFT, and was followed down on both sides. No barrier was searched for between the gas, the bound state and a path's own start, unless its outcome or doubts say so. A lower path, or another reaction altogether, may exist.", "warnings": "The optimiser's points go through the program's interface for dynamics, which can warn of a trajectory's energy whenever the search jumps to an unrelated structure. A real change of electronic state at a given structure shows against its single point, and is then listed as a doubt.", "states": "All of these are r²SCAN+rVV10's, unless a key names another method. An atom's number is its place in the cell, and a bonded neighbour is any atom within about 1.3 times the sum of the covalent radii, which at a saddle can be a mere contact. Energies count from the surface before the step, with any arriving gas far away. An imaginary wavenumber is from DFT's curvature along a direction that the optimiser's model gave, so its size is a lower limit. A slab's gap and edges are those of the whole thin slab at its k-points, surface states and underside included, so they aren't the material's own. Where a molecule has no bound empty level, its LUMO is a state of its box. The dipole is the whole cell's, and is positive where its positive end is on top. Lists of vibrations hold the other atoms still, and so can give a smaller imaginary one. Positions are those of the molecule and the atoms that hold it, with the vacuum along +z."}, "known_errors": ["This method's transition states missed our check against measurements: r²SCAN+rVV10 put 18 of 19, mostly of small molecules on silicon and metals, lower against the gas than experiments do, and was off by 0.38 eV on average (76% of their mean size, or 3.7 decades in a rate at 250 °C), and rev-vdW-DF2 by 0.30 eV (59%). A second check judged r²SCAN+rVV10's mean errors by pass marks that we fixed beforehand. Its measurements are mostly of small molecules, and its desorptions mostly of weakly bound ones, near 200 K. The 55 free-energy barriers to desorption from metals were 22% off, mostly too high, which passes, but is no better than guessing one value for all (rev-vdW-DF2 was 30% off, mostly too low, and misses). Without Au and Ag r²SCAN+rVV10's error is 32%, which would miss. The 31 on bare oxides and graphite were 18% off, which passes (rev-vdW-DF2 was 29% off, and misses). The 20 prefactors of desorption were 1.5 decades off, mostly too high, which only just passes, but is no better than guessing one value for all. The 16 free-energy barriers to a first reaction on metals were 26% off, mostly too low, which misses (rev-vdW-DF2 was 26% off, mostly too low, and misses). The 14 free-energy barriers to a layer's decomposition on metals were 51% off, mostly too high, which misses, and is no better than guessing one value for all (rev-vdW-DF2 was 50% off, and misses). The worst was four times too high, in a perfect layer that left its fragments no free site, and 3 more layers gave no value. The 10 chances that a precursor reacts at a collision were 4.2 decades off, too high in 8, which misses, and is no better than guessing one value for all (rev-vdW-DF2 was 4.0 decades off, too high in 8, and misses). About half of those references are our estimates from the dose that saturates a face, whereas the calculation is for its best site. The 12 chances that H₂ or CH₄ reacts at a collision with a metal were 1.6 decades off, too high in 12, which passes (rev-vdW-DF2 was 1.0 decades off, too high in 10, and passes). The 43 full layers' densities were 27% off, which misses. On metals the outcome was right for 42 of 43 molecules that react on heating, and 18 of 27 that leave whole, which misses. Another 5 of its slowest cases hadn't ended. No rate was checked for a precursor of Mo, Ru or Hf, on a native oxide, or for any precursor on a layer.", "In r²SCAN+rVV10, 39 bound states moved by 0.02 eV on average (1% of the binding), and by 0.2 eV at most. The tops of 34 fastest reactions moved by 0.11 eV (11% of the barrier): four were lower by 0.1 to 0.5 eV, and three were higher, the worst by 0.8 and 1.2 eV. Once a slower reaction's top fell by 0.5 eV, which made it the fastest. Both searches share their potentials and their rules for sites, so they can miss the same path.", "Outside the rates, energies are electronic ones, extrapolated to no smearing, with no zero-point, thermal or entropy terms and no spin–orbit coupling. They hold for this slab and coverage, and the slab's size wasn't varied for this case.", "The face is one ideal slab, without steps, defects or impurities other than any that its description names, and it carries one such molecule in each cell.", "These are calculated steps on ideal slabs, and no forecast of whether or where a film grows, even where the methods agree. A rule that we built on such steps called 22 of 50 published cases of selective deposition rightly (44%), where always saying “no selectivity” gets 25.", "The Al₂O₃ slab isn't in its lowest form. The values here count from the slab as it was prepared, unless they say otherwise."], "doubts": ["This is one patch of 1.1 nm² of one glass, whose sites differ from each other and from other patches'."], "binding": {"value": {"quantity": "adsorption energy, which is negative where it binds. With its sign turned it's the barrier to desorption, if none lies in the way of adsorption", "eV": {"r²SCAN+rVV10": -1.61, "HSE06-D3(BJ)": -1.65, "optB88-vdW": -1.49, "rev-vdW-DF2": -1.24, "ωB97M-V": -1.64}, "agreement": "The slab's 5 methods with dispersion agree on the sign, and span 0.41 eV, or 25% of r²SCAN+rVV10's value."}, "relaxed_poses_above_the_lowest_in_r²SCAN+rVV10_eV": "0.00, 0.00, 0.02, 0.06, 0.50, 0.57. These are the relaxations' own energies, before any search for a lower magnetic state.", "held_by": "2 bonds between its Sn and the face's O and 1 hydrogen bond between its Cl and the face's H", "shortest_distances_Å": {"its Sn to the face's O": 2.19, "its Cl to the face's H": 2.57}, "its_most_stretched_bond": "Sn–Cl, by 4%", "states": {"the surface alone": {"bonded_neighbours_Å": {"O69": "Al80 1.73, Al68 1.74", "O106": "H107 0.96, Al75 1.71"}, "bader_charges_e": {"O69": -1.65, "O106": -1.44}, "gap_eV": {"r²SCAN+rVV10": 4.59, "HSE06-D3(BJ)": 5.68}, "band_edges_from_the_vacuum_eV": {"r²SCAN+rVV10": {"highest_filled": -6.72, "lowest_empty": -2.14}, "HSE06-D3(BJ)": {"highest_filled": -7.6, "lowest_empty": -1.92}}, "dipole_e_Å": -0.24}, "the free molecule": {"bonded_neighbours_Å": {"Sn112": "Cl116 2.30, Cl114 2.30, Cl115 2.30, Cl113 2.30"}, "bader_charges_e": {"Sn112": 2.08}, "homo_lumo_gap_eV": {"r²SCAN+rVV10": 4.75, "HSE06-D3(BJ)": 5.72}}, "the bound molecule": {"bonded_neighbours_Å": {"O69": "Al80 1.78, Al68 1.79, Sn112 2.51", "O106": "H107 0.97, Al75 1.81, Sn112 2.19", "Sn112": "O106 2.19, O69 2.51, Cl114 2.34, Cl113 2.38, Cl115 2.38, Cl116 2.39"}, "bader_charges_e": {"O69": -1.62, "O106": -1.38, "Sn112": 2.24, "sum over the atoms from the gas": -0.15}, "gap_eV": {"r²SCAN+rVV10": 3.46, "HSE06-D3(BJ)": 4.64}, "dipole_e_Å": -0.88}}, "vibrations": {"method": "r²SCAN+rVV10, harmonic, with imaginary wavenumbers written as negative", "moving_atoms": "HCl4O2Sn", "zero_point_energy_less_the_reactants_eV": 0.05, "wavenumbers_per_cm": [3701, 1087, 692, 562, 499, 456, 376, 361, 357, 342, 315, 297, 184, 161, 147, 137, 126, 117, 97, 81, 78, 60, 49, 40]}, "positions_Å": "Al68 3.49 2.56 13.90; O69 2.60 3.70 14.95; Al75 -1.14 2.56 15.79; Al80 2.27 5.36 14.38; O106 0.06 3.08 17.04; H107 -0.20 3.97 17.31; Sn112 2.23 3.14 17.37; Cl113 2.08 0.96 16.43; Cl114 1.85 2.63 19.62; Cl115 4.61 3.23 17.48; Cl116 1.86 5.50 17.47"}, "reactions": [{"sort": "exchange of its Cl with the face's O–H", "equation": "O–H* + SnCl₄ → O–SnCl₃* + HCl", "reacting_bonds": {"where_the_path's_search_began": "at an OH bonded to two Al, with the proton of a neighbour, an OH bonded to one Al", "bonds_to_form": ["H104–Cl113", "Sn112–O71"], "bonds_to_break": ["O103–H104"], "pairs_that_the_search_drew_together": ["H102–O103"], "bonds_free_to_break_or_stay": ["Sn112–Cl113", "O71–H102"]}, "outcome": "Two saddles were found on the path. After that the atoms had to be dragged into the product's bonding, and fell out of it when they were let go, so the path's end is no minimum. The path's end lies 0.35 eV above saddle 2, so the whole step needs more than its barrier. At the path's start a proton had already moved. Driven back in DFT, that met no clear barrier.", "doubts": ["Some of these results are doubtful; see the notes after them."], "values": [{"quantity": "barrier, from the bound molecule to the highest saddle", "eV": {"r²SCAN+rVV10": 0.53, "HSE06-D3(BJ)": 0.59, "optB88-vdW": 0.61, "rev-vdW-DF2": 0.53, "ωB97M-V": 0.68}, "agreement": "The slab's 5 methods with dispersion span 0.15 eV, or 28% of r²SCAN+rVV10's value."}, {"quantity": "energy of the highest saddle, from the reactants apart", "eV": {"r²SCAN+rVV10": -1.07, "HSE06-D3(BJ)": -1.06, "optB88-vdW": -0.88, "rev-vdW-DF2": -0.71, "ωB97M-V": -0.96}, "agreement": "The slab's 5 methods with dispersion agree on the sign, and span 0.36 eV, or 34% of r²SCAN+rVV10's value."}, {"quantity": "reaction energy with the by-product in the gas, from the reactants apart", "eV": {"r²SCAN+rVV10": -0.41, "HSE06-D3(BJ)": -0.45, "optB88-vdW": -0.26, "rev-vdW-DF2": -0.13, "ωB97M-V": -0.44}, "agreement": "The slab's 5 methods with dispersion agree on the sign, and span 0.32 eV, or 78% of r²SCAN+rVV10's value."}], "notes": ["Where two minima follow each other on the path, the saddle between them wasn't located. They can differ in conformation or in bonding."], "states": [{"state": "the path's start", "is": "a minimum", "energy_eV": -1.54, "lengths_Å": {"H104–Cl113": 2.66, "Sn112–O71": 2.83, "O103–H104": 0.96, "H102–O103": 1.81, "Sn112–Cl113": 2.38, "O71–H102": 0.99}, "bonded_neighbours_Å": {"O71": "H102 0.99, Al88 1.87, Al89 1.88", "H102": "O71 0.99", "O103": "H104 0.96, Al84 1.72", "H104": "O103 0.96", "Sn112": "O106 2.19, Cl115 2.35, Cl114 2.37, Cl113 2.38, Cl116 2.42", "Cl113": "Sn112 2.38"}, "bader_charges_e": {"O71": -1.51, "H102": 0.65, "O103": -1.45, "H104": 0.61, "Sn112": 2.21, "Cl113": -0.58, "sum over the atoms from the gas": -0.14}, "gap_eV": {"r²SCAN+rVV10": 3.2, "HSE06-D3(BJ)": 4.39}, "dipole_e_Å": -0.87, "other_bonds_since_the_reactants": "O69–H108, Al89–Cl116 and O106–Sn112 formed, and O79–H108 parted"}, {"state": "saddle 1", "is": "a saddle", "energy_eV": -1.2, "lengths_Å": {"H104–Cl113": 2.16, "Sn112–O71": 2.29, "O103–H104": 0.98, "H102–O103": 1.16, "Sn112–Cl113": 2.44, "O71–H102": 1.34}, "angles_deg": {"O103–H104–Cl113": 138, "Sn112–Cl113–H104": 106, "Cl113–Sn112–O71": 84, "H102–O71–Sn112": 112}, "imaginary_wavenumber_per_cm": 560, "bonded_neighbours_Å": {"O71": "Al88 1.87, Al89 1.92, Sn112 2.29", "H102": "O103 1.16", "O103": "H104 0.98, H102 1.16, Al84 1.80", "H104": "O103 0.98", "Sn112": "O106 2.28, O71 2.29, Cl115 2.39, Cl114 2.39, Cl113 2.44, Cl116 2.47", "Cl113": "Sn112 2.44"}, "bader_charges_e": {"O71": -1.51, "H102": 0.65, "O103": -1.41, "H104": 0.64, "Sn112": 2.25, "Cl113": -0.62}, "gap_eV": {"r²SCAN+rVV10": 3.34, "HSE06-D3(BJ)": 4.44}, "dipole_e_Å": -0.98, "other_bonds_since_the_reactants": "O69–H108, Al89–Cl116 and O106–Sn112 formed, and O79–H108 parted"}, {"state": "intermediate 1", "is": "a minimum", "energy_eV": -1.25, "lengths_Å": {"H104–Cl113": 2.05, "Sn112–O71": 2.16, "O103–H104": 0.99, "H102–O103": 1.02, "Sn112–Cl113": 2.48, "O71–H102": 1.7}, "other_bonds_since_the_reactants": "O69–H108, Al89–Cl116 and O106–Sn112 formed, and O79–H108 parted"}, {"state": "intermediate 2", "is": "a minimum", "energy_eV": -1.21, "lengths_Å": {"H104–Cl113": 1.86, "Sn112–O71": 2.06, "O103–H104": 1.03, "H102–O103": 0.97, "Sn112–Cl113": 2.56, "O71–H102": 2.73}, "other_bonds_since_the_reactants": "O69–H108, Al89–Cl116 and O106–Sn112 formed, and O79–H108 parted"}, {"state": "saddle 2", "is": "a saddle", "energy_eV": -1.07, "lengths_Å": {"H104–Cl113": 1.66, "Sn112–O71": 2.04, "O103–H104": 1.11, "H102–O103": 0.97, "Sn112–Cl113": 3.2, "O71–H102": 2.69}, "angles_deg": {"O103–H104–Cl113": 174, "Sn112–Cl113–H104": 98, "Cl113–Sn112–O71": 68, "H102–O71–Sn112": 114}, "imaginary_wavenumber_per_cm": 56, "bonded_neighbours_Å": {"O71": "Al88 1.83, Al89 1.88, Sn112 2.04", "H102": "O103 0.97", "O103": "H102 0.97, H104 1.11, Al84 1.79", "H104": "O103 1.11, Cl113 1.66", "Sn112": "O71 2.04, O106 2.19, O90 2.50, Cl115 2.34, Cl114 2.40, Cl116 2.55", "Cl113": "H104 1.66"}, "bader_charges_e": {"O71": -1.5, "H102": 0.64, "O103": -1.36, "H104": 0.59, "Sn112": 2.3, "Cl113": -0.68}, "gap_eV": {"r²SCAN+rVV10": 3.33, "HSE06-D3(BJ)": 4.37}, "dipole_e_Å": -0.94, "other_bonds_since_the_reactants": "O69–H108, Al89–Cl116, O90–Sn112 and O106–Sn112 formed, and O79–H108 parted"}, {"state": "intermediate 3", "is": "a minimum", "energy_eV": -1.19, "lengths_Å": {"H104–Cl113": 1.74, "Sn112–O71": 2.09, "O103–H104": 1.08, "H102–O103": 0.98, "Sn112–Cl113": 5.29, "O71–H102": 1.97}, "other_bonds_since_the_reactants": "O69–H108, Al89–Cl116, O90–Sn112 and O106–Sn112 formed, and O79–H108 parted"}, {"state": "the path's end", "is": "no minimum, but the point to which the atoms were dragged", "energy_eV": -0.72, "lengths_Å": {"H104–Cl113": 1.29, "Sn112–O71": 2.05, "O103–H104": 2.5, "H102–O103": 0.96, "Sn112–Cl113": 5.87, "O71–H102": 2.26}, "other_bonds_since_the_reactants": "O69–H108, Al89–Cl116, O90–Sn112 and O106–Sn112 formed, and O79–H108 parted"}, {"state": "the surface after the step", "is": "a minimum", "lengths_Å": {"Sn112–O71": 2.05, "H102–O103": 0.96, "O71–H102": 2.27}, "bonded_neighbours_Å": {"O71": "Al88 1.85, Al89 1.89, Sn112 2.05", "H102": "O103 0.96", "O103": "H102 0.96, Al84 1.69", "Sn112": "O71 2.05, O106 2.14, O90 2.23, Cl115 2.34, Cl114 2.42, Cl116 2.55"}, "bader_charges_e": {"O71": -1.51, "H102": 0.61, "O103": -1.46, "Sn112": 2.33}, "gap_eV": {"r²SCAN+rVV10": 3.72, "HSE06-D3(BJ)": 4.87}, "band_edges_from_the_vacuum_eV": {"r²SCAN+rVV10": {"highest_filled": -7.51, "lowest_empty": -3.79}, "HSE06-D3(BJ)": {"highest_filled": -8.37, "lowest_empty": -3.5}}, "dipole_e_Å": -0.81, "other_bonds_since_the_reactants": "O69–H108, Al89–Cl116, O90–Sn112 and O106–Sn112 formed, and O79–H108 parted"}, {"state": "the leaving gas", "is": "a molecule of HCl", "lengths_Å": {"H104–Cl113": 1.28}, "bonded_neighbours_Å": {"H104": "Cl113 1.28", "Cl113": "H104 1.28"}, "bader_charges_e": {"H104": 0.29, "Cl113": -0.29}, "homo_lumo_gap_eV": {"r²SCAN+rVV10": 7.77, "HSE06-D3(BJ)": 8.29}}], "vibrations_at_its_top": {"method": "r²SCAN+rVV10, harmonic, with imaginary wavenumbers written as negative", "moving_atoms": "H5Cl4O6Sn", "zero_point_energy_less_the_reactants_eV": 0.0, "wavenumbers_per_cm": [3835, 3736, 3211, 3049, 1618, 1453, 1302, 1146, 967, 923, 830, 811, 801, 721, 705, 671, 649, 607, 565, 539, 515, 473, 470, 449, 413, 392, 369, 353, 317, 315, 298, 289, 255, 248, 208, 196, 178, 160, 153, 135, 130, 111, 104, 95, 90, 72, 64, -28]}, "positions_Å": {"saddle 2": "O71 9.02 6.63 15.97; Al84 8.01 10.67 15.66; Al88 9.96 6.99 14.43; Al89 7.59 5.65 15.27; O90 8.68 4.18 15.39; H102 7.61 8.70 16.95; O103 8.19 9.47 16.97; H104 9.13 9.08 17.43; O106 9.88 3.15 17.28; Sn112 9.67 5.32 17.38; Cl113 10.45 8.34 18.11; Cl114 12.06 5.40 17.18; Cl115 9.78 5.18 19.71; Cl116 7.13 5.32 17.63", "the surface after the step": "O71 9.01 6.64 16.01; Al84 8.12 -0.12 15.75; Al88 9.93 6.98 14.44; Al89 7.56 5.67 15.27; O90 8.71 4.18 15.45; H102 8.38 8.59 16.99; O103 8.47 9.55 17.02; O106 9.89 3.01 17.26; Sn112 9.59 5.13 17.26; Cl114 11.99 5.44 17.17; Cl115 9.72 5.47 19.57; Cl116 7.06 5.20 17.60"}, "notes_on_the_results": {"doubts": ["By the path's start, O79–H108 parted too. The energies include that."]}}, {"sort": "scission of its Sn–Cl bond", "equation": "SnCl₄ → SnCl₃* + Cl*", "reacting_bonds": {"where_the_path's_search_began": "with the molecule's Sn brought to an OH bonded to two Al, and its Cl to an Al atom bonded to five O, across the bond between those", "bonds_to_form": ["Sn112–O71", "Cl114–Al89"], "bonds_to_break": ["Sn112–Cl114"], "bonds_free_to_break_or_stay": ["O71–Al89"]}, "outcome": "One saddle was found on the path. At the path's start a proton had already moved. Driven back in DFT, that met no clear barrier.", "doubts": ["Some of these results are doubtful; see the notes after them."], "values": [{"quantity": "barrier, from the bound molecule to the highest saddle", "eV": {"r²SCAN+rVV10": 0.56, "HSE06-D3(BJ)": 0.63, "optB88-vdW": 0.52, "rev-vdW-DF2": 0.49, "ωB97M-V": 0.6}, "agreement": "The slab's 5 methods with dispersion span 0.14 eV, or 25% of r²SCAN+rVV10's value."}, {"quantity": "energy of the highest saddle, from the reactants apart", "eV": {"r²SCAN+rVV10": -1.04, "HSE06-D3(BJ)": -1.01, "optB88-vdW": -0.98, "rev-vdW-DF2": -0.75, "ωB97M-V": -1.04}, "agreement": "The slab's 5 methods with dispersion agree on the sign, and span 0.29 eV, or 28% of r²SCAN+rVV10's value."}, {"quantity": "reaction energy with all the products on the surface, from the reactants apart", "eV": {"r²SCAN+rVV10": -1.19, "HSE06-D3(BJ)": -1.17, "optB88-vdW": -1.1, "rev-vdW-DF2": -0.87, "ωB97M-V": -1.16}, "agreement": "The slab's 5 methods with dispersion agree on the sign, and span 0.32 eV, or 27% of r²SCAN+rVV10's value."}], "states": [{"state": "the saddle", "is": "a saddle", "energy_eV": -1.04, "lengths_Å": {"Sn112–O71": 2.39, "Cl114–Al89": 2.16, "Sn112–Cl114": 3.52, "O71–Al89": 1.9}, "angles_deg": {"Cl114–Sn112–O71": 58, "Al89–O71–Sn112": 94, "Sn112–Cl114–Al89": 62, "O71–Al89–Cl114": 96}, "imaginary_wavenumber_per_cm": 45, "bonded_neighbours_Å": {"O71": "H102 1.00, Al88 1.88, Al89 1.90, Sn112 2.39", "Al89": "O81 1.84, O71 1.90, O78 1.91, O90 1.92, Cl114 2.16", "Sn112": "O90 2.17, O106 2.27, O71 2.39, Cl115 2.37, Cl113 2.43, Cl116 2.46", "Cl114": "Al89 2.16"}, "bader_charges_e": {"O71": -1.5, "Al89": 2.58, "Sn112": 2.27, "Cl114": -0.83, "sum over the atoms from the gas": -0.3}, "gap_eV": {"r²SCAN+rVV10": 2.84, "HSE06-D3(BJ)": 3.77}, "dipole_e_Å": -0.94, "other_bonds_since_the_reactants": "O69–H108, O90–Sn112 and O106–Sn112 formed, and O56–Al89 and O79–H108 parted"}, {"state": "the path's end", "is": "a minimum", "energy_eV": -1.19, "lengths_Å": {"Sn112–O71": 2.39, "Cl114–Al89": 2.15, "Sn112–Cl114": 4.06, "O71–Al89": 1.9}, "bonded_neighbours_Å": {"O71": "H102 1.00, Al88 1.90, Al89 1.90, Sn112 2.39", "Al89": "O81 1.85, O90 1.89, O71 1.90, O78 1.95, Cl114 2.15", "Sn112": "O61 2.13, O106 2.24, O71 2.39, O90 2.43, Cl115 2.36, Cl113 2.46, Cl116 2.48", "Cl114": "Al89 2.15"}, "bader_charges_e": {"O71": -1.5, "Al89": 2.58, "Sn112": 2.32, "Cl114": -0.83, "sum over the atoms from the gas": -0.29}, "gap_eV": {"r²SCAN+rVV10": 3.06, "HSE06-D3(BJ)": 3.98}, "dipole_e_Å": -1.04, "other_bonds_since_the_reactants": "Al54–O67, O61–Sn112, O69–H108, O90–Sn112 and O106–Sn112 formed, and Al54–O61, O56–Al89 and O79–H108 parted"}], "notes_on_the_results": {"doubts": ["By the path's start, O79–H108 parted too. The energies include that."]}}], "rates": {"about": "Rates are by transition-state theory, from each named method's energies on r²SCAN+rVV10's structures, with a value for each temperature. The spread is the range of the methods' logarithms. rev-vdW-DF2 and optB88-vdW are close kin, so their agreement shows little. Gases are ideal, with their translation, rigid rotation, symmetry number and spin. Calculated vibrations are r²SCAN+rVV10's harmonic ones, of the whole molecule and of the surface's light atoms that it engages. A small imaginary one counts as real, and any under 50 cm⁻¹ is raised to that. Estimated vibrations come from a rule of ours, which turns a gas's rigid motions into soft vibrations and is fitted to calculated ones, so their prefactors are only typical ones. On 919 calculated states, most of them outside that fit, it misses the free energy's thermal part by 12% on average (about 13-fold in a rate at 280 °C), and by far more with bulky ligands, so it's shifted to match a like calculated state where there is one. Every site is taken to cover 0.2 nm², to match the calculated one, to ignore its neighbours and to trap each molecule that strikes it while it's empty. Desorption follows from that by detailed balance. “At once” marks a constant over kT/h, about 10¹³ s⁻¹, where this theory fails and no spread is given. A reaction's rate is how fast an unreacted site is converted for good, if that were its only reaction. A product can fall back until its by-product leaves, or until a further step uses it up, which is assumed to take a second. Only the time that a site spends unreacted is counted, so a rate can exceed that step's. The rate includes the wait for a molecule, so it can't exceed the collisions, and methods that all reach that limit may still differ on the barrier. Tunnelling, other conformers and a weakly bound molecule's free gliding are left out, so the spread isn't the whole error. These are single steps on an ideal face, and not rates of growth.", "celsius": [150, 250, 350, 450], "gas_pressure_Pa": 10, "log10_collisions_with_a_site_per_second": [4.2, 4.2, 4.1, 4.1], "the_whole_molecule": {"vibrations": "calculated", "entropy_of_adsorption_J_per_mol_K_at_250_C_and_1_bar": -187, "desorption": {"log10_prefactor_per_second_at_250_C": 17.7, "arrhenius_activation_energy_eV_at_250_C": {"r²SCAN+rVV10": 1.49, "rev-vdW-DF2": 1.13, "optB88-vdW": 1.38, "HSE06-D3(BJ)": 1.53, "ωB97M-V": 1.53}, "log10_rate_constant_per_second": {"r²SCAN+rVV10": [-0.1, 3.3, 5.6, 7.3], "rev-vdW-DF2": [4.3, 6.9, 8.6, 9.8], "optB88-vdW": [1.3, 4.4, 6.6, 8.1], "HSE06-D3(BJ)": [-0.5, 3.0, 5.3, 7.0], "ωB97M-V": [-0.5, 3.0, 5.4, 7.0], "spread": [4.8, 3.9, 3.3, 2.8]}}, "log10_share_of_sites_taken_if_it_did_not_react": {"r²SCAN+rVV10": [0.0, -0.1, -1.5, -3.2], "rev-vdW-DF2": [-0.3, -2.7, -4.5, -5.7], "optB88-vdW": [0.0, -0.5, -2.4, -4.0], "HSE06-D3(BJ)": [0.0, 0.0, -1.2, -2.9], "ωB97M-V": [0.0, 0.0, -1.3, -3.0], "spread": [0.3, 2.7, 3.3, 2.8]}}, "reactions": [{"equation": "O–H* + SnCl₄ → O–SnCl₃* + HCl", "vibrations": "calculated", "over_its_transition_state_from_the_bound_molecule": {"log10_prefactor_per_second_at_250_C": 11.5, "arrhenius_activation_energy_eV_at_250_C": {"r²SCAN+rVV10": 0.47, "rev-vdW-DF2": 0.47, "optB88-vdW": 0.55, "HSE06-D3(BJ)": 0.52, "ωB97M-V": 0.62}, "log10_rate_constant_per_second": {"r²SCAN+rVV10": [5.9, 7.0, 7.7, 8.2], "rev-vdW-DF2": [6.0, 7.0, 7.7, 8.3], "optB88-vdW": [5.0, 6.2, 7.1, 7.7], "HSE06-D3(BJ)": [5.3, 6.5, 7.3, 7.9], "ωB97M-V": [4.1, 5.5, 6.5, 7.2], "spread": [1.9, 1.5, 1.2, 1.1]}}, "log10_chance_that_a_colliding_molecule_reacts_before_it_leaves": {"r²SCAN+rVV10": [0.0, 0.0, 0.0, -0.1], "rev-vdW-DF2": [-0.5, -0.8, -1.2, -1.7], "optB88-vdW": [0.0, -0.1, -0.3, -0.7], "HSE06-D3(BJ)": [0.0, 0.0, 0.0, -0.1], "ωB97M-V": [0.0, 0.0, 0.0, -0.2], "spread": [0.5, 0.8, 1.2, 1.6]}, "log10_rate_per_site_per_second_if_it_were_the_only_reaction": {"r²SCAN+rVV10": [2.9, 4.1, 4.1, 4.0], "rev-vdW-DF2": [3.5, 3.4, 2.9, 2.4], "optB88-vdW": [2.5, 4.0, 3.8, 3.4], "HSE06-D3(BJ)": [2.9, 4.1, 4.1, 4.0], "ωB97M-V": [2.9, 4.1, 4.1, 3.8], "spread": [1.0, 0.7, 1.2, 1.6]}}, {"equation": "SnCl₄ → SnCl₃* + Cl*", "note": "By r²SCAN+rVV10 at 150 °C its product mostly falls back, so its rate rests on the assumed further step, and would be higher if that is quicker.", "vibrations": "calculated and estimated", "over_its_transition_state_from_the_bound_molecule": {"log10_prefactor_per_second_at_250_C": 11.5, "log10_rate_constant_per_second": {"r²SCAN+rVV10": [4.9, 6.2, 7.0, 7.6], "rev-vdW-DF2": [5.8, 6.9, 7.6, 8.1], "optB88-vdW": [5.5, 6.6, 7.4, 8.0], "HSE06-D3(BJ)": [4.1, 5.5, 6.5, 7.2], "ωB97M-V": [4.5, 5.8, 6.7, 7.4], "spread": [1.7, 1.4, 1.1, 0.9]}}, "log10_rate_per_site_per_second_if_it_were_the_only_reaction": {"r²SCAN+rVV10": [-5.9, -5.2, -6.1, -7.3], "rev-vdW-DF2": [-5.8, -7.4, -8.7, -9.6], "optB88-vdW": [-5.7, -5.4, -6.8, -8.0], "HSE06-D3(BJ)": [-6.7, -5.7, -6.3, -7.5], "ωB97M-V": [-6.7, -5.7, -6.3, -7.5], "spread": [1.0, 2.2, 2.6, 2.3]}}]}, "run_times": ["placing of the adsorbate's starts, by geometry alone: 3 s on 4 vCPUs (AMD EPYC).", "relaxations with a learned potential, and not DFT, 2 runs (116 atoms): 2 to 37 s each on one shared H100.", "anneals by molecular dynamics, and relaxations with a learned potential, and not DFT, 4 runs (114 to 116 atoms): 45 to 61 s each on one shared H100.", "search for poses with the learned potential PET-MAD-S 1.6.0 and D3 (116 atoms): 824 s on 16 vCPUs (Intel Xeon).", "r²SCAN+rVV10 relaxation, with the learned potential PET-MAD choosing the steps, 14 runs (111 to 116 atoms): 35 to 120 s each on 16 vCPUs (AMD EPYC, Intel Xeon).", "r²SCAN+rVV10 single point, with a search for lower electronic states, 22 runs (111 to 116 atoms): 37 to 342 s each on 16 vCPUs (AMD EPYC, Intel Xeon).", "r²SCAN+rVV10 relaxation of a molecule in the DFT code, with the learned potential PET-MAD choosing the steps, 3 runs (2 to 5 atoms): 14 to 23 s each on 8 vCPUs (AMD EPYC, Intel Xeon).", "r²SCAN+rVV10 single point of a molecule in the DFT code, with a search for lower electronic states, 3 runs (2 to 5 atoms): 14 to 30 s each on 8 vCPUs (AMD EPYC, Intel Xeon).", "search for the step's paths with the learned potential PET-MAD and D3(BJ), 2 runs (116 atoms): 3,662 to 9,367 s each on 16 vCPUs (AMD EPYC, Intel Xeon).", "first guesses at the step's saddles with the learned potential PET-MAD and D3(BJ), 2 runs (116 atoms): 549 to 678 s each on 16 vCPUs (AMD EPYC).", "searches for saddles and their ends with a learned potential, and not DFT, 6 runs (116 atoms): 22 to 307 s each on one shared H100.", "turning groups about their bonds, with no energies, 2 runs: 3 s each on 4 vCPUs (AMD EPYC).", "checks of the proposed structures with the learned potential PET-MAD and D3(BJ), 2 runs (116 atoms): 578 to 628 s each on 8 vCPUs (AMD EPYC).", "r²SCAN+rVV10 search for saddles and their ends in the DFT code, with the learned potential PET-MAD choosing the steps, 3 runs (116 atoms): 694 to 1,080 s each on 32 vCPUs (AMD EPYC, Intel Xeon).", "rev-vdW-DF2 single point of a molecule in the DFT code, with a search for lower electronic states, 3 runs (2 to 5 atoms): 11 to 49 s each on 8 vCPUs (AMD EPYC, Intel Xeon).", "optB88-vdW single point of a molecule in the DFT code, with a search for lower electronic states, 3 runs (2 to 5 atoms): 11 to 54 s each on 8 vCPUs (AMD EPYC, Intel Xeon).", "HSE06-D3(BJ) single point of a molecule in the DFT code, with a search for lower electronic states, 3 runs (2 to 5 atoms): 11 to 63 s each on 8 vCPUs (AMD EPYC, Intel Xeon).", "ωB97M-V single point of a molecule in the DFT code, with a search for lower electronic states, 3 runs (2 to 5 atoms): 26 to 151 s each on 8 vCPUs (AMD EPYC, Intel Xeon).", "rev-vdW-DF2 single point, with a search for lower electronic states, 2 runs (111 to 116 atoms): 30 to 77 s each on 16 vCPUs (AMD EPYC, Intel Xeon).", "optB88-vdW single point, with a search for lower electronic states, 2 runs (111 to 116 atoms): 39 to 148 s each on 16 vCPUs (AMD EPYC, Intel Xeon).", "HSE06-D3(BJ) single point, with a search for lower electronic states (111 atoms): 14 s on one H200.", "ωB97M-V single point, with a search for lower electronic states (111 atoms): 23 s on one H200.", "rev-vdW-DF2 single points on 3 structures in the DFT code, with a search for lower electronic states (116 atoms): 92 s on 16 vCPUs (AMD EPYC).", "optB88-vdW single points on 3 structures in the DFT code, with a search for lower electronic states (116 atoms): 103 s on 16 vCPUs (AMD EPYC).", "HSE06-D3(BJ) single points on 3 structures in the DFT code, with a search for lower electronic states (116 atoms): 442 s on 16 vCPUs (AMD EPYC).", "ωB97M-V single points on 3 structures in the DFT code, with a search for lower electronic states (116 atoms): 1,435 s on 16 vCPUs (AMD EPYC).", "rev-vdW-DF2 single points on 4 structures in the DFT code, with a search for lower electronic states, 2 runs (116 atoms): 162 to 568 s each on 16 vCPUs (AMD EPYC, Intel Xeon).", "optB88-vdW single points on 4 structures in the DFT code, with a search for lower electronic states, 2 runs (116 atoms): 167 to 292 s each on 16 vCPUs (AMD EPYC, Intel Xeon).", "HSE06-D3(BJ) single points on 4 structures in the DFT code, with a search for lower electronic states, 2 runs (116 atoms): 541 to 900 s each on 16 vCPUs (AMD EPYC, Intel Xeon).", "ωB97M-V single points on 4 structures in the DFT code, with a search for lower electronic states, 2 runs (116 atoms): 1,759 to 4,359 s each on 16 vCPUs (AMD EPYC, Intel Xeon).", "r²SCAN+rVV10 force constants by finite differences in the DFT code, 7 runs (111 to 116 atoms): 155 to 1,519 s each on 16 vCPUs (AMD EPYC, Intel Xeon).", "r²SCAN+rVV10 force constants by finite differences in the DFT code, 2 runs (2 to 5 atoms): 38 to 278 s each on 8 vCPUs (AMD EPYC, Intel Xeon).", "HSE06-D3(BJ) single point, with a search for lower electronic states (116 atoms): 286 s on 16 vCPUs (Intel Xeon).", "ωB97M-V single point, with a search for lower electronic states (116 atoms): 730 s on 16 vCPUs (AMD EPYC).", "r²SCAN+rVV10 search for saddles and their ends in the DFT code, with the learned potential PET-MAD choosing the steps, 2 runs (116 atoms): 276 to 1,105 s each on 16 vCPUs (AMD EPYC, Intel Xeon)."]}